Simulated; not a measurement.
{"formula": "Co2MnSe6", "space_group": "C2/m", "property": "band gap", "method": {"name": "HSE06, without phonons or spin–orbit coupling", "program": "our DFT code", "known_error": "In our tests HSE06 left no gap in two magnets that are measured to have one of about 1 eV or more."}, "notes": ["The calculation keeps the crystal's symmetry, so it could miss a gap that needs orbitals or charges to order, or atoms to pair.", "The remaining notes are on the crystal's structure and ground state.", "Without a U, r²SCAN+rVV10 can turn an insulating sulfide or selenide with moments into a metal, as r²SCAN did GaV₄S₈ in our tests, though most such metals had no gap in HSE06 either.", "r²SCAN+rVV10 can give a metal moments that are too large, or that the real one lacks, and can choose the wrong order."], "caution": "The crystal's structure or ground state is in some doubt; see the notes after the results.", "structure": {"cell": {"a": 11.707, "b": 3.422, "c": 9.711, "beta": 116.36}, "sites": [["Co", "4i", 0.3402, 0, 0.6726], ["Mn", "2a", 0, 0, 0], ["Se", "4i", 0.0062, 0, 0.2562], ["Se", "4i", 0.3167, 0, 0.4191], ["Se", "4i", 0.3336, 0, 0.9124]], "relaxed_in": "r²SCAN+rVV10", "starting_structure": "a calculated one from the Alexandria database"}, "values": {"band_gap_eV": 0.0}, "ground_state": {"method": "r²SCAN+rVV10", "program": "our DFT code", "energy_above_hull_meV_per_atom": 58, "band_gap_eV": 0.0, "magnetic_order": "antiferromagnetic", "kind_of_order_is_decided_in_this_method": false}, "repeats": [{"of": "relaxation and ground state", "report": ["VASP relaxed Co₂MnSe₆ again in r²SCAN+rVV10, from our DFT code's structure but with its own starting spins, with VASP's own PAW files and energies of the elements. Our DFT code's values are in brackets.", "It has space group C2/m, with a = 11.661 Å (11.707 Å), b = 3.436 Å (3.422 Å), c = 9.728 Å (9.711 Å), β = 116.37° (116.36°), and no atom shifted by more than 0.005 Å within the cell.", "Formation energy: −0.405 eV per atom (−0.412).", "Volume: 19.40 Å³ per atom (19.36).", "Gap in HSE06: 0.00 eV (0.00).", "Gap in r²SCAN+rVV10: 0.00 eV (0.00).", "Net moment: 2.76 μB per formula unit (0.00).", "Largest site moment: 3.09 μB (3.05).", "Magnetism: undecided, since the lowest states are too close to rank with confidence. One has opposed spins and no net moment, and the results here are for another, which is ferromagnetic, with a net moment of 2.76 μB per formula unit (μ₀M = 0.184 T). The moments within atomic spheres, whose radii are about 0.4 of each atom's shortest bond and so grow with it, are Mn 3.09, Se1 −0.06, Se3 −0.08 μB.", "No state is clearly lower than this one, of those found from 16 collinear starts. On the structure relaxed from parallel spins, rougher runs with fewer k-points give the states these energies in meV per Mn, by the share of Mn–Mn pairs that are opposed: parallel, 0; none at 3.43 Å, none at 6.10 Å and all at 9.00 Å, +0.4; half at 3.43 Å, 1/4 at 6.10 Å and 1/4 at 9.00 Å, +1.1; half at 3.43 Å, 3/4 at 6.10 Å and 1/4 at 9.00 Å, +3.8; all at 3.43 Å, half at 6.10 Å and half at 9.00 Å, +18.4. With each relaxed and with the full k-points, the best other state (half at 3.43 Å, 1/4 at 6.10 Å and 1/4 at 9.00 Å) lies 0.9 meV per Mn lower. That is within these runs' error, and here parallel spins are shown. The list leaves out further states, from +9.4 up.", "By our own fit to the orders' energies, the couplings compete. So a non-collinear order, which this search leaves out, is likely to be lower."], "run_times": {"this_calculation": ["The learned potential PET-OMat, finite-difference Hessian to precondition DFT's relaxation, 7 runs: from 8 s (9 atoms) to 16 s (36 atoms) on 4 vCPUs (AMD EPYC), summing to 78 s."]}}], "notes_on_the_results": {"notes": ["The remaining notes are on the crystal's structure and ground state.", "The magnetic order is undecided, since the lowest states are too close to rank with confidence.", "A non-collinear magnetic order, of which none was calculated, is likely to be lower.", "In its magnetic order, a distortion shifts atoms by up to 0.03 Å, which is averaged out in the structure that is given."]}, "run_times": {"this_property": ["Our DFT code, HSE06 single point with band energies, 2 runs (36 atoms, 8 k-points, bands at 12 k-points, spin-polarised): 2.5 to 2.7 min each on 32 vCPUs (AMD EPYC).", "Our DFT code, PBEsol+U single point, 6 runs (36 atoms, 4 k-points, spin-polarised): 21 to 34 s each on 4 vCPUs (AMD EPYC), summing to 2.7 min.", "Our DFT code, PBEsol+U search for the lowest filling of the orbitals (36 atoms, 4 k-points, spin-polarised, light settings): 4.2 min on 16 vCPUs (AMD EPYC).", "Together these used 4.1 vCPU-hours."]}}